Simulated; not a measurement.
{"formula": "Sb2Se3", "space_group": "Pnma", "property": "a dopant's or impurity's charge states, levels and formation energy", "of": {"defect": "interstitial Ar"}, "series": ["Guests between the atoms in Sb2Se3 (Pnma)", "Ar between the atoms in different crystals"], "results": {"r²SCAN+rVV10": {"method": {"name": "r²SCAN+rVV10 supercell at one k-point, searched from several starting structures in PBEsol, corrected for its size, and set against HSE06's band edges, with the energies of the states that are stable or nearly so from a larger supercell of 120 atoms at four k-points", "program": "VASP 6.6.1 for the supercells and the alignment of the band edges, and our DFT code for the host's permittivities, gap in HSE06 and competing phases, with our own scripts for the search, the relaxations and the size correction", "known_error": "As it's run here, against 10 measured levels of interstitials (all in Si or Ge), this method was 0.08 eV off on average, or 7% of the gap (18% at worst), where guessing mid-gap is 27% off. Any that it didn't find in the gap (2) count as at its edge. That passed our mark. The tests of the method as it's run here weren't blind: the calculation, and our rules for which values count, were refined after results on those cases had been seen, though nothing was fitted to them. Formation energies were checked only for 8 interstitial 3d metals in Si, and were 0.43 eV (16%) from measured ones on average, and mostly too low.", "formation_energies": "They are VASP's, all lowered by 0.04 eV, which is our DFT code's difference from it on single points at a charge of 0, each with its own elements. That is because VASP's PAW files here are lighter."}, "values": {"host_band_gap_in_HSE06_eV": 1.41, "stable_charges": [2, 0], "further_charges_may_be_stable": true, "transition_levels": [{"charges": "+2/0", "above_valence_band_eV": 0.43, "below_conduction_band_eV": 0.98}], "formation_energy_with_fermi_level_at_valence_band_top_eV": {"+2": 0.69, "+1": 2.06, "0": 1.56}, "formation_energy_with_fermi_level_in_mid_gap_eV": 1.56, "growth_for_these_energies": {"favours_the_defect": "most", "chemical_potentials_from_elements_at_0_K_eV": {"Ar": 0.0}, "in_equilibrium_with": ["elemental Ar"]}}, "bader_charges": {"method": "Bader's partition of r²SCAN+rVV10's density in our DFT code, on VASP's structures and spins, in units of e. They are usually much smaller than formal charges.", "by_the_cell's_charge": {"+2": {"guest": -0.05, "nearest_neighbours": [{"element": "Sb", "count": 3, "mean_charge": 1.02, "in_the_perfect_crystal": 1.01}, {"element": "Se", "count": 6, "mean_charge": -0.59, "in_the_perfect_crystal": -0.67}]}, "0": {"guest": -0.08, "nearest_neighbours": [{"element": "Sb", "count": 3, "mean_charge": 1.01, "in_the_perfect_crystal": 1.01}, {"element": "Se", "count": 6, "mean_charge": -0.67, "in_the_perfect_crystal": -0.67}]}, "−2": {"guest": -0.08, "nearest_neighbours": [{"element": "Sb", "count": 3, "mean_charge": 0.97, "in_the_perfect_crystal": 1.01}, {"element": "Se", "count": 6, "mean_charge": -0.69, "in_the_perfect_crystal": -0.67}]}}}, "second_code": {"method": "Our DFT code repeated the stable states in r²SCAN+rVV10 as single points on VASP's structures and spins, with its own PAW files and its own energies of the elements. It then searched each for a lower electronic state, with the spin free and the atoms held. The structures, the band edges, any change in a larger supercell and any hydrogen-like estimate are taken from the first calculation, so those aren't checked.", "levels_above_valence_band": {"(+2/0)": {"VASP_eV": 0.43, "dft_eV": 0.43, "difference_as_percent_of_the_gap": -0.1}}, "formation_energy_from_the_elements_in_mid_gap": {"VASP_eV": 1.6, "dft_eV": 1.56, "difference_as_percent": -2.3}, "search_by_charge": {"+2": "It found no state more than 0.05 eV lower.", "0": "It found no state more than 0.05 eV lower.", "−2": "It found no state more than 0.05 eV lower."}}}, "HSE06": {"method": {"name": "HSE06 supercell at one k-point, with the atoms relaxed from where r²SCAN+rVV10 left them after a search in PBEsol, and corrected for its size, with r²SCAN+rVV10's changes of energy in a larger supercell of 120 atoms at four k-points", "program": "Our DFT code, after the semilocal runs in VASP 6.6.1, with our own scripts for the search, the relaxations and the size correction", "known_error": "As it's run here, against 9 measured levels of interstitials (all in Si or Ge), this method was 0.13 eV off on average, or 12% of the gap (28% at worst), where guessing mid-gap is 26% off. Any that it didn't find in the gap (2) count as at its edge. That missed our pass mark, since it lacked over a fifth of the levels. It gave no value for 1 more. The tests of the method as it's run here weren't blind: the calculation, and our rules for which values count, were refined after results on those cases had been seen, though nothing was fitted to them."}, "values": {"host_band_gap_eV": 1.44, "stable_charges": null, "transition_levels": [{"charges": "+2/0", "above_valence_band_eV": null, "below_conduction_band_eV": null}, {"charges": "0/-2", "above_valence_band_eV": null, "below_conduction_band_eV": null}]}}, "DD-RSH-CAM": {"method": {"name": "DD-RSH-CAM supercell at one k-point, with the atoms relaxed from where r²SCAN+rVV10 left them after a search in PBEsol, and corrected for its size, with r²SCAN+rVV10's changes of energy in a larger supercell of 120 atoms at four k-points", "program": "Our DFT code, after the semilocal runs in VASP 6.6.1, with our own scripts for the search, the relaxations and the size correction", "known_error": "As it's run here, against 9 measured levels of interstitials (all in Si or Ge), this method was 0.23 eV off on average, or 20% of the gap (54% at worst), and mostly too high, where guessing mid-gap is 26% off. Any that it didn't find in the gap (2) count as at its edge. That missed our pass mark, since it lacked over a fifth of the levels. It gave no value for 1 more. The tests of the method as it's run here weren't blind: the calculation, and our rules for which values count, were refined after results on those cases had been seen, though nothing was fitted to them."}, "values": {"host_band_gap_eV": 1.37, "stable_charges": null, "transition_levels": [{"charges": "+2/0", "above_valence_band_eV": null, "below_conduction_band_eV": null}, {"charges": "0/-2", "above_valence_band_eV": null, "below_conduction_band_eV": null}]}}}, "agreement": "This defect has settled charges or levels only in r²SCAN+rVV10, so no other functional confirms them.", "formation_energy_from_the_elements_in_mid_gap": {"about": "The guest comes from its element at 0 K, and any atom that it replaces returns to its own, so no compound limits their chemical potentials. The Fermi level is in the middle of HSE06's gap, and each method has its own lowest charge there. The elements have r²SCAN's structures and magnetic orders in each method, but for weak moments and moves worth under 0.05 eV, and any change that r²SCAN found in a larger supercell is added in each. Unless it's noted otherwise, the r²SCAN and rev-vdW-DF2 values are VASP's, shifted by our DFT code's difference from it on single points in r²SCAN. The HSE06 value comes from the same code and supercells as its levels, with no dispersion forces. The rev-vdW-DF2 value comes from single points in VASP on r²SCAN's structures and spins, at each charge within 0.5 eV of the lowest in r²SCAN. HSE06's and rev-vdW-DF2's formation energies haven't been checked against measurements.", "r²SCAN+rVV10": {"program": "VASP, shifted towards our DFT code", "charge": 0, "energy_eV": 1.56}, "HSE06": {"no_value": "It isn't settled in this method."}, "rev-vdW-DF2": {"program": "VASP, shifted towards our DFT code", "charge": 0, "energy_eV": 1.62}, "agreement": {"on_the_sign": "they agree", "spread_eV": 0.06, "spread_as_percent_of_the_mean_size": 4}}, "explaining_quantities": {"about": "These are for the first supercell, and the charges that came out stable, except those whose energy is only an estimate. Each functional relaxes from the last one's structure, and stops once it's predicted to gain under 8 meV more (16 in r²SCAN, after its first step), so distances may be a few hundredths of an Å off its own minimum, or still the last one's. One k-point can split bonds that should be equal, by as much as 6% for a soft centre in a narrow gap, and so a splitting of that size doesn't show a real distortion. A guest's move off its site may be false too. Orbitals are Kohn–Sham ones at the supercell's one k-point, which misses the band edges, and count from that functional's own valence-band top with no correction for the cell's charge, so they aren't transition levels. The nearest atoms needn't all be bonded.", "host_band_edges_on_r²SCAN+rVV10's_structure_with_the_mean_potentials_aligned": {"r²SCAN+rVV10": {"valence_band_top_eV": 0.0, "conduction_band_bottom_eV": 1.09}, "HSE06": {"valence_band_top_eV": -0.21, "conduction_band_bottom_eV": 1.21}}, "host_static_permittivity_in_r²SCAN_principal_values": [12.8, 101.4, 108.6], "r²SCAN+rVV10": {"moments_and_shares": "within VASP's atomic spheres", "by_charge": {"+2": {"nearest_atoms_Å": {"Se": [3.21, 3.24, 3.38, 3.43, 3.61, 3.87, 4.0], "Sb": [3.23, 3.58, 3.65, 3.98]}, "largest_move_of_a_host_atom_Å": 2.51, "the_cell's_moment_μB": 0, "highest_filled_orbital": {"eV": -0.03, "percent_on_the_guest": 0}, "lowest_empty_orbital": {"eV": 1.2, "percent_on_the_guest": 0}}, "0": {"nearest_atoms_Å": {"Se": [3.04, 3.05, 3.07, 3.11, 3.13, 3.4], "Sb": [3.07, 3.09, 3.12, 3.8]}, "largest_move_of_a_host_atom_Å": 0.29, "the_cell's_moment_μB": 0, "highest_filled_orbital": {"eV": -0.08, "percent_on_the_guest": 0}, "lowest_empty_orbital": {"eV": 1.34, "percent_on_the_guest": 0}}, "-2": {"is_settled": false, "nearest_atoms_Å": {"Se": [3.06, 3.06, 3.08, 3.14, 3.15, 3.5], "Sb": [3.1, 3.14, 3.14]}, "largest_move_of_a_host_atom_Å": 0.59, "the_cell's_moment_μB": 0, "highest_filled_orbital": {"eV": 0.51, "percent_on_the_guest": 0}, "lowest_empty_orbital": {"eV": 1.29, "percent_on_the_guest": 0}}}}, "HSE06": {"moments_and_shares": "Hirshfeld's and Voronoi's, in our DFT code", "by_charge": {"+2": {"is_settled": false, "nearest_atoms_Å": {"Se": [3.23, 3.27, 3.39, 3.45, 3.63, 3.89, 3.99], "Sb": [3.24, 3.6, 3.68, 4.0]}, "largest_move_of_a_host_atom_Å": 2.54, "the_cell's_moment_μB": 0, "highest_filled_orbital": {"eV": -0.01, "percent_on_the_guest": 0}, "lowest_empty_orbital": {"eV": 1.6, "percent_on_the_guest": 0}}, "0": {"is_settled": false, "nearest_atoms_Å": {"Se": [3.04, 3.04, 3.09, 3.11, 3.14, 3.4], "Sb": [3.09, 3.1, 3.15]}, "largest_move_of_a_host_atom_Å": 0.28, "the_cell's_moment_μB": 0, "highest_filled_orbital": {"eV": -0.09, "percent_on_the_guest": 0}, "lowest_empty_orbital": {"eV": 1.78, "percent_on_the_guest": 0}}, "-2": {"is_settled": false, "nearest_atoms_Å": {"Se": [3.08, 3.08, 3.08, 3.15, 3.17, 3.5], "Sb": [3.11, 3.16, 3.16]}, "largest_move_of_a_host_atom_Å": 0.61, "the_cell's_moment_μB": 0, "highest_filled_orbital": {"eV": 0.56, "percent_on_the_guest": 0}, "lowest_empty_orbital": {"eV": 1.7, "percent_on_the_guest": 0}}}}, "DD-RSH-CAM": {"moments_and_shares": "Hirshfeld's and Voronoi's, in our DFT code", "by_charge": {"+2": {"is_settled": false, "nearest_atoms_Å": {"Se": [3.22, 3.26, 3.38, 3.45, 3.62, 3.89, 3.99], "Sb": [3.24, 3.59, 3.67, 3.99, 4.03]}, "largest_move_of_a_host_atom_Å": 2.54, "the_cell's_moment_μB": 0, "highest_filled_orbital": {"eV": -0.02, "percent_on_the_guest": 0}, "lowest_empty_orbital": {"eV": 1.53, "percent_on_the_guest": 1}}, "0": {"is_settled": false, "nearest_atoms_Å": {"Se": [3.04, 3.04, 3.08, 3.11, 3.13, 3.41], "Sb": [3.09, 3.1, 3.14]}, "largest_move_of_a_host_atom_Å": 0.29, "the_cell's_moment_μB": 0, "highest_filled_orbital": {"eV": -0.09, "percent_on_the_guest": 0}, "lowest_empty_orbital": {"eV": 1.7, "percent_on_the_guest": 0}}, "-2": {"is_settled": false, "nearest_atoms_Å": {"Se": [3.07, 3.07, 3.08, 3.15, 3.16, 3.5], "Sb": [3.11, 3.15, 3.16]}, "largest_move_of_a_host_atom_Å": 0.6, "the_cell's_moment_μB": 0, "highest_filled_orbital": {"eV": 0.56, "percent_on_the_guest": 0}, "lowest_empty_orbital": {"eV": 1.62, "percent_on_the_guest": 0}}}}}, "structure": {"host": {"relaxed_in": "r²SCAN+rVV10", "relaxed_by": "our DFT code", "cell": {"a": 12.011, "b": 3.989, "c": 11.609}, "sites": [["Sb", "4c", 0.0304, 0.25, 0.171], ["Sb", "4c", 0.3552, 0.25, 0.9615], ["Se", "4c", 0.0531, 0.25, 0.6286], ["Se", "4c", 0.2104, 0.25, 0.3061], ["Se", "4c", 0.3721, 0.25, 0.5542]], "starting_structure": "a measured one from the Crystallography Open Database"}, "defect_in_r²SCAN+rVV10": {"supercell_vectors_Å": [[0.0, 0.0, -11.609], [0.0, -11.966, 0.0], [-12.011, 0.0, 0.0]], "the_16_nearest_atoms_from_the_guest_by_charge_Å": {"+2": [["Se", 0.52, -3.07, 0.81], ["Sb", -1.3, 1.7, 2.41], ["Se", 2.5, 1.17, -1.7], ["Se", -1.54, 1.41, -2.65], ["Se", -0.54, 3.38, 0.31], ["Sb", -3.06, -0.53, -1.78], ["Se", 1.55, -0.84, 3.15], ["Sb", 3.53, -0.77, 0.55], ["Se", -1.48, -2.45, -2.61], ["Sb", -1.13, -2.52, 2.86], ["Se", -3.56, 1.41, 1.15], ["Sb", 1.37, -0.8, -3.69], ["Se", 2.52, -2.79, -1.74], ["Se", -3.25, -2.48, 1.29], ["Sb", -2.82, 3.38, -1.26], ["Se", 1.51, 3.15, 3.2]], "0": [["Se", -2.12, -2.1, -0.61], ["Se", -2.11, 2.11, -0.6], ["Sb", 2.26, -2.04, -0.42], ["Se", 1.15, -0.01, -2.85], ["Sb", 2.23, 2.1, -0.41], ["Se", 0.08, 2.06, 2.32], ["Sb", -2.88, 0.01, 1.2], ["Se", 0.06, -2.1, 2.31], ["Se", 3.23, 0.03, 1.05], ["Sb", 1.24, -0.03, 3.59], ["Se", -2.89, -0.03, -3.44], ["Se", 1.05, -3.95, -2.64], ["Se", 1.06, 3.96, -2.64], ["Sb", -2.74, -4.01, 1.18], ["Sb", -0.06, 1.96, -4.6], ["Sb", -0.07, -1.98, -4.6]], "-2, not settled": [["Se", 1.21, 0.02, -2.81], ["Se", -2.16, -2.11, -0.51], ["Se", -2.02, 2.27, -0.48], ["Sb", 2.34, -2.0, -0.35], ["Sb", -2.87, 0.16, 1.25], ["Sb", 2.27, 2.14, -0.35], ["Se", 0.21, -2.06, 2.37], ["Se", 0.22, 2.08, 2.37], ["Se", 3.32, 0.08, 1.09], ["Sb", 1.37, 0.03, 3.67], ["Se", -2.67, 0.12, -3.42], ["Se", 1.15, -3.93, -2.61], ["Se", 1.11, 4.0, -2.57], ["Sb", -2.65, -3.92, 1.34], ["Sb", -0.19, 1.98, -4.52], ["Sb", 0.05, -1.95, -4.56]]}}}, "notes": {"on all the methods": ["Where this defect is positive or negative, the Ar atom itself probably stays neutral, and the carriers lie mostly on the host's atoms, so those levels aren't Ar's own. It wasn't tested whether the same distortion would hold them without the Ar, and no barrier to it was calculated.", "Charges from +2 to −2 were calculated, in a supercell of 60 atoms whose images lie 11.6 Å apart. There, at one mean-value k-point, away from Γ, VASP relaxed 114 defect structures with PBEsol, and then, with r²SCAN+rVV10, the best at each charge that the defect held. A relaxation stops, often at its first step in the second functional, once it is predicted to gain under 4 meV more in the first or 8 meV in the second (16 after its first step), and that gain is counted. One that runs out of steps may have up to 50 meV left. The size correction (after Kumagai and Oba) uses a static permittivity of 13 to 109 by axis. Of the structures in PBEsol, 72 began from random places, at charges of +2, 0 and −2, and twelve of these came to no usable end. An earlier best structure at each such charge was also relaxed further in PBEsol, towards a tolerance of 0.2 meV. Where PBEsol left other forms near the best there, the lowest few were relaxed in r²SCAN+rVV10 too. Last, four in PBEsol began from the best structure of a nearby charge. That stage, with its finds carried to nearby charges, lowered the first supercell's own state by 0.06 eV at +2. Since the first supercell's size can decide between close structures, two more of them, at charges of +2 and −2, were relaxed in r²SCAN+rVV10 in a larger one too. No clearly lower state came of that.", "At a charge of −2 at least one starting structure didn't settle, or moved atoms too far out for this cell, and is left out.", "Only its likeliest places and some random ones were calculated, so a lower one may have been missed.", "A guest that takes a host atom's site, and leaves that atom between the others, can count as this defect too, but the search often misses such forms. The values aren't compared with those of the two as separate defects, which may cost less.", "At a charge of +2 it has pushed one Se so far that it may have taken that atom's site, and left that atom as the interstitial. The two may then cost less apart.", "Only the nearest neighbours are listed, so longer bonds may be left out.", "Every value leaves out spin–orbit coupling, which in r²SCAN+rVV10 narrows the host's gap by 0.09 eV (8%).", "The host was relaxed with its symmetry kept. On a coarser k-mesh that both codes took, VASP's gap with the supercell's PAW files differs from our DFT code's in HSE06 by −0.030 eV (−2.1%), and in DD-RSH-CAM by −0.054 eV (−4.0%). The conduction-band bottom is set by our DFT code's gap, so depths below it from VASP's cells would change by as much against VASP's own.", "DD-RSH-CAM's share of exact exchange comes from the electronic permittivity in r²SCAN, and wasn't made self-consistent. Fitted to the screening in the random-phase approximation on r²SCAN's bands, its inverse range is 1.19 Å⁻¹.", "The search can still miss a lower structure. In 91 settled defects of a random sample, twelve further random starting structures at each charge that they held lowered the least energy at some Fermi level by over 0.1 eV in 11, in r²SCAN's first supercell. The median of those falls was 0.4 eV (17% of the gap), and the largest 1.9 eV. Counting unstable charges too, 27 of 424 states fell by over 0.1 eV. This record's search had one more round than was tested there, and how often that still misses a structure wasn't measured.", "At a charge of +2, the search's last stage replaced its earlier state, for a gain of under 0.5 eV. That earlier state could still be the lower in a larger supercell or a hybrid.", "To scale any error here, 0.1 eV is 7.1% of this crystal's gap in HSE06. The tests and other runs of ours that the methods' notes cite mostly used earlier builds of the programs."], "on r²SCAN+rVV10": ["Aligned by the mean electrostatic potential, HSE06's valence-band top lies 0.21 eV below r²SCAN+rVV10's, and its conduction-band bottom 0.12 eV above r²SCAN+rVV10's, whose gap is 1.09 eV with the supercell's settings. Unless it is said below, a deep level stays put while those edges move, so its depth changes by that edge's shift.", "With r²SCAN+rVV10, VASP also relaxed the states that are stable or nearly so in a larger supercell, of 120 atoms whose images lie 16.7 Å apart, and corrected them likewise. That changed their energies by +0.06 eV at +2, +0.06 eV at +1, 0.00 eV at 0 and +0.14 eV at −2. In that cell they and the perfect crystal were last relaxed with four k-points in place of one, which by itself changed their energies by up to 0.02 eV. The results include those changes, while the structures are the first cell's. Any other charge takes the change of the nearest one that was repeated. Counting from the valence-band top, the first cell alone gave (+2/0) at 0.47 eV; (0/−2) unsettled at 1.26 eV.", "The level (+2/0) takes more than one electron at once (negative U), and there the charge +1 lies 0.94 eV higher.", "At a charge of 0, it has 6 Se at 3.04 to 3.40 Å and 3 Sb at 3.07 to 3.12 Å. At a charge of +2, it has 6 Se at 3.21 to 3.87 Å and 3 Sb at 3.23 to 3.65 Å, and one Se atom has moved 2.5 Å away from it, and two Se have formed a bond of 2.36 Å. At a charge of −2, it has 6 Se at 3.06 to 3.50 Å and 3 Sb at 3.10 to 3.14 Å.", "These further numbers aren't settled. With a calculated band mass of 0.64 free-electron masses, a hydrogen-like model would bind the hole at a charge of −1 by roughly 0.013 eV.", "At a charge of −2, but for the move of the conduction-band bottom to HSE06's, electrons are bound hardly more deeply than in the perfect crystal, if at all, and may lie on the host. So that charge isn't counted. Whether a charge more negative than 0 is stable isn't known, since that turns on an energy that this method can't give.", "These numbers aren't settled, and are only for information. With the Fermi level at the valence-band top, the formation energy came out at 4.22 eV at a charge of −2. Counted from the valence-band top, the runs put the level (0/−2) at 1.33 eV.", "The supercell's shape and volume were held, and the strain around this Ar reaches its images, so the formation energies may be too high or too low.", "The chemical potentials rest on energies at 0 K in r²SCAN+rVV10, by our DFT code, of the elements, the host and any competing phases, each relaxed within its symmetry and searched for lower magnetic states in small cells. Those phases were picked from lists of known and predicted crystals by earlier calculations and learned potentials' estimates, so one may have been missed. Unmeasured cells that seem to be only the host with a little of the guest weren't counted."], "on HSE06": ["Our DFT code then relaxed the perfect cell and four of the defect's structures in HSE06, on the same lattice but without dispersion forces. The perfect cell's atoms moved by up to 0.03 Å, which gained 0.14 eV, and the defect's structures were given the same moves beforehand. The valence-band top and the gap of 1.44 eV are HSE06's by our DFT code for the crystal's own cell, whose atoms were relaxed likewise, but on a k-mesh and with its symmetry kept. That widened the gap by 0.03 eV.", "The study in r²SCAN has these doubts. At a charge of −2, but for the move of the conduction-band bottom to HSE06's, electrons are bound hardly more deeply than in the perfect crystal, if at all, and may lie on the host. So that charge isn't counted. Whether a charge more negative than 0 is stable isn't known, since that turns on an energy that this method can't give. The hybrid started only from its structures, so a level beside a charge of −2 isn't settled here either.", "At each structure's end our DFT code searched for a lower electronic state, with the net spin free. The atoms were held in that search, so it can miss a state that is lower only once they have moved. For the states that count it found none more than 0.03 eV lower.", "With r²SCAN+rVV10, VASP also relaxed the states that are stable or nearly so in a larger supercell, of 120 atoms whose images lie 16.7 Å apart, and corrected them likewise. That changed their energies by +0.06 eV at +2, +0.06 eV at +1, 0.00 eV at 0 and +0.14 eV at −2. In that cell they and the perfect crystal were last relaxed with four k-points in place of one, which by itself changed their energies by up to 0.02 eV. HSE06 wasn't run in that cell, and its energies at those charges are given the same changes. Any other charge takes the change of the nearest one that was repeated.", "As the Fermi level rises through the gap, the defect's charge seems to go from +2 to 0, then −2. (+2/0) isn't settled, and came out 0.46 eV above the valence-band top and 0.98 eV below the conduction-band bottom. It takes more than one electron at once (negative U), and there the charge +1 lies 0.90 eV higher. (0/−2) isn't settled: at a charge of −1, its hole might trap itself in so polar a crystal, and no distortion that would trap it was calculated. Whatever that state's energy, the charges 0 and −2 cross 1.43 eV above the valence-band top and 0.02 eV below the conduction-band bottom. The charge of 0 may not be stable at all, since the state at a charge of −1 may lie lower.", "Counting from the valence-band top, the study from r²SCAN+rVV10's energies, in HSE06's gap of 1.41 eV on r²SCAN's structure, has (+2/0) at 0.43 eV; (0/−2) unsettled at 1.33 eV. Not all of that study's levels are settled.", "At a charge of 0, it has 6 Se at 3.04 to 3.40 Å and 3 Sb at 3.09 to 3.15 Å. At a charge of +2, it has 6 Se at 3.23 to 3.89 Å and 3 Sb at 3.24 to 3.68 Å, and one Se atom has moved 2.5 Å away from it, and two Se have formed a bond of 2.33 Å. At a charge of −2, it has 6 Se at 3.08 to 3.50 Å and 3 Sb at 3.11 to 3.16 Å.", "The defect's own relaxation in HSE06 gained 0.05 eV at +2, 0.07 eV at +1, 0.01 eV at 0 and 0.04 eV at −2."], "on DD-RSH-CAM": ["Our DFT code then relaxed the perfect cell and four of the defect's structures in DD-RSH-CAM, on the same lattice but without dispersion forces. The perfect cell's atoms moved by up to 0.03 Å, which gained 0.07 eV, and the defect's structures were given the same moves beforehand. The valence-band top and the gap of 1.37 eV are DD-RSH-CAM's by our DFT code for the crystal's own cell, whose atoms were relaxed likewise, but on a k-mesh and with its symmetry kept. That widened the gap by 0.02 eV. DD-RSH-CAM's share of exact exchange falls from 100% at short range to 7% at long range, which is the inverse of the crystal's electronic permittivity, and is half way between at 0.4 Å.", "The study in r²SCAN has these doubts. At a charge of −2, but for the move of the conduction-band bottom to HSE06's, electrons are bound hardly more deeply than in the perfect crystal, if at all, and may lie on the host. So that charge isn't counted. Whether a charge more negative than 0 is stable isn't known, since that turns on an energy that this method can't give. The hybrid started only from its structures, so a level beside a charge of −2 isn't settled here either.", "At each structure's end our DFT code searched for a lower electronic state, with the net spin free. The atoms were held in that search, so it can miss a state that is lower only once they have moved. For the states that count it found none more than 0.03 eV lower.", "With r²SCAN+rVV10, VASP also relaxed the states that are stable or nearly so in a larger supercell, of 120 atoms whose images lie 16.7 Å apart, and corrected them likewise. That changed their energies by +0.06 eV at +2, +0.06 eV at +1, 0.00 eV at 0 and +0.14 eV at −2. In that cell they and the perfect crystal were last relaxed with four k-points in place of one, which by itself changed their energies by up to 0.02 eV. DD-RSH-CAM wasn't run in that cell, and its energies at those charges are given the same changes. Any other charge takes the change of the nearest one that was repeated.", "As the Fermi level rises through the gap, the defect's charge seems to go from +2 to 0, then −2. (+2/0) isn't settled, and came out 0.44 eV above the valence-band top and 0.93 eV below the conduction-band bottom. It takes more than one electron at once (negative U), and there the charge +1 lies 0.91 eV higher. (0/−2) isn't settled: at a charge of −1, its hole might trap itself in so polar a crystal, and no distortion that would trap it was calculated. Whatever that state's energy, the charges 0 and −2 cross 1.36 eV above the valence-band top and 0.01 eV below the conduction-band bottom. The charge of 0 may not be stable at all, since the state at a charge of −1 may lie lower.", "Counting from the valence-band top, the study from r²SCAN+rVV10's energies, in HSE06's gap of 1.4 eV, has (+2/0) at 0.43 eV; (0/−2) unsettled at 1.33 eV. That puts (+2/0) 0.98 eV below HSE06's conduction-band bottom. Not all of that study's levels are settled.", "At a charge of 0, it has 6 Se at 3.04 to 3.41 Å and 3 Sb at 3.09 to 3.14 Å. At a charge of +2, it has 6 Se at 3.22 to 3.89 Å and 3 Sb at 3.24 to 3.67 Å, and one Se atom has moved 2.5 Å away from it, and two Se have formed a bond of 2.33 Å. At a charge of −2, it has 6 Se at 3.07 to 3.50 Å and 3 Sb at 3.11 to 3.16 Å.", "The defect's own relaxation in DD-RSH-CAM gained 0.03 eV at +2, 0.04 eV at +1, 0.01 eV at 0 and 0.02 eV at −2."]}, "run_times": ["HSE06 single point, with a search for lower states, in our DFT code (60 atoms): 1,031 s on 8 vCPUs (Intel Xeon).", "HSE06 relaxation, with a search for lower states, in our DFT code, 5 runs (60 to 61 atoms): 447 to 1,464 s each on 8 vCPUs (AMD EPYC, Intel Xeon).", "HSE06 band edges of the host in our DFT code, 2 runs (20 atoms): 35 to 47 s each on 16 vCPUs (AMD EPYC).", "HSE06 relaxation of the host's own cell in our DFT code (20 atoms): 90 s on 8 vCPUs (AMD EPYC).", "DD-RSH-CAM single point, with a search for lower states, in our DFT code (60 atoms): 1,238 s on 8 vCPUs (Intel Xeon).", "DD-RSH-CAM relaxation, with a search for lower states, in our DFT code, 5 runs (60 to 61 atoms): 625 to 1,178 s each on 8 vCPUs (AMD EPYC, Intel Xeon).", "DD-RSH-CAM band edges of the host in our DFT code, 2 runs (20 atoms): 53 to 59 s each on 16 vCPUs (AMD EPYC).", "DD-RSH-CAM relaxation of the host's own cell in our DFT code (20 atoms): 147 s on 8 vCPUs (AMD EPYC).", "HSE06 single point of a reference in our DFT code (1 atoms): 5 s on 8 vCPUs (AMD EPYC).", "r²SCAN+rVV10 single point, with a search for lower states, in our DFT code, 4 runs (60 to 61 atoms): 82 to 248 s each on 8 vCPUs (AMD EPYC, Intel Xeon).", "r²SCAN+rVV10 single point of a reference in our DFT code (1 atoms): 8 s on 8 vCPUs (AMD EPYC)."]}